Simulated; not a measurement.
{"formula": "C28H29NO5", "space_group": "P1", "property": "refractive index and optical absorption", "method": {"name": "r²SCAN+rVV10 by independent particles, moved to HSE06's gap, without excitons, local fields, phonons or spin–orbit coupling", "program": "dft", "known_error": "In our tests on three crystals of molecules or rare-gas atoms the refractive index was 6 to 9% too high, partly because their relaxed cells are denser than the measured ones."}, "notes": ["Local fields, which are strong in a molecule or a molecular ion, would lower the index most along its bonds, and can halve the birefringence, though they hardly changed a carbonate's.", "The onsets rest on HSE06's gap, which is too narrow in such crystals, and leave out excitons, which lower a real edge and so take back much of that error, or reverse it. In our two tests, that gap lay 0.3 and 0.4 eV above the measured edge of absorption.", "Coordinates of k are in the reciprocal axes of the conventional cell.", "The remaining notes are on the crystal's structure and ground state.", "In a crystal of molecules, the gap in r²SCAN+rVV10 was typically 35 to 45% narrower than by G₀W₀ in our tests."], "values": {"refractive_index_at_long_wavelengths": 1.71, "electronic_permittivity": 2.92, "refractive_index_at_589_nm": 1.74, "refractive_index_at_589_nm_by_polarisation": {"at 51° from a": 1.67, "at 8° from c": 1.74, "at 28° from b": 1.82}, "birefringence_at_long_wavelengths": 0.14, "birefringence_at_589_nm": 0.158, "abbe_number": 28, "onset_of_direct_absorption_at_1_per_μm_eV": 4.35, "onset_above_band_gap_eV": 0.07, "onset_of_direct_absorption_at_10_per_μm_eV": 4.35, "direct_absorption_at_589_nm_per_μm": 0, "efficiency_of_an_ideal_solar_cell_0.5_μm_thick_by_direct_absorption_percent": 0.0}, "structure": {"cell": {"a": 7.778, "b": 7.864, "c": 10.815, "alpha": 74.12, "beta": 74.99, "gamma": 62.08}, "sites": [["C", "1a", 0, 0, 0], ["C", "1a", 0.0009, 0.8338, 0.8576], ["C", "1a", 0.057, 0.4991, 0.0689], ["C", "1a", 0.0635, 0.8202, 0.1119], ["C", "1a", 0.0977, 0.9274, 0.8725], ["C", "1a", 0.1044, 0.8395, 0.4003], ["C", "1a", 0.1357, 0.0027, 0.3258], ["C", "1a", 0.2029, 0.7355, 0.5085], ["C", "1a", 0.2579, 0.0602, 0.3603], ["C", "1a", 0.2791, 0.7274, 0.1171], ["C", "1a", 0.294, 0.3074, 0.8228], ["C", "1a", 0.3249, 0.7947, 0.5413], ["C", "1a", 0.3401, 0.2695, 0.9579], ["C", "1a", 0.353, 0.958, 0.4683], ["C", "1a", 0.5407, 0.4701, 0.2202], ["C", "1a", 0.5653, 0.327, 0.3467], ["C", "1a", 0.6631, 0.7269, 0.7546], ["C", "1a", 0.6611, 0.5481, 0.8175], ["C", "1a", 0.7666, 0.7462, 0.6295], ["C", "1a", 0.7663, 0.387, 0.7554], ["C", "1a", 0.8161, 0.7453, 0.2255], ["C", "1a", 0.8461, 0.5799, 0.3431], ["C", "1a", 0.8462, 0.8468, 0.977], ["C", "1a", 0.8708, 0.5856, 0.5667], ["C", "1a", 0.8721, 0.4052, 0.6315], ["C", "1a", 0.912, 0.8673, 0.2433], ["C", "1a", 0.9553, 0.7037, 0.0952], ["C", "1a", 0.9688, 0.5991, 0.4263], ["H", "1a", 0.004, 0.13, 0.0139], ["H", "1a", 0.0328, 0.7513, 0.7829], ["H", "1a", 0.0653, 0.0857, 0.2406], ["H", "1a", 0.1177, 0.479, 0.4199], ["H", "1a", 0.1367, 0.3579, 0.8237], ["H", "1a", 0.1828, 0.6086, 0.5672], ["H", "1a", 0.228, 0.9384, 0.8128], ["H", "1a", 0.2787, 0.1869, 0.3004], ["H", "1a", 0.2948, 0.161, 0.0248], ["H", "1a", 0.3416, 0.4164, 0.7587], ["H", "1a", 0.3732, 0.1727, 0.7825], ["H", "1a", 0.4004, 0.7117, 0.6248], ["H", "1a", 0.4487, 0.0023, 0.4955], ["H", "1a", 0.4773, 0.4011, 0.4287], ["H", "1a", 0.4955, 0.2242, 0.9574], ["H", "1a", 0.5229, 0.2129, 0.3472], ["H", "1a", 0.5863, 0.5828, 0.2167], ["H", "1a", 0.5824, 0.8518, 0.8036], ["H", "1a", 0.5779, 0.5357, 0.9141], ["H", "1a", 0.6238, 0.399, 0.1361], ["H", "1a", 0.7196, 0.2574, 0.36], ["H", "1a", 0.6615, 0.8276, 0.2131], ["H", "1a", 0.7032, 0.5964, 0.4004], ["H", "1a", 0.7141, 0.8334, 0.9745], ["H", "1a", 0.7664, 0.8864, 0.58], ["H", "1a", 0.7674, 0.2468, 0.8042], ["H", "1a", 0.8216, 0.0246, 0.2333], ["H", "1a", 0.9177, 0.4357, 0.3163], ["H", "1a", 0.9548, 0.2785, 0.5837], ["O", "1a", 0.2415, 0.4515, 0.0085], ["O", "1a", 0.3332, 0.5651, 0.2072], ["O", "1a", 0.3919, 0.7943, 0.0486], ["O", "1a", 0.7997, 0.0319, 0.0063], ["O", "1a", 0.9734, 0.3932, 0.0946], ["N", "1a", 0.98, 0.785, 0.3669]], "relaxed_in": "r²SCAN+rVV10", "starting_structure": "a measured one from the Crystallography Open Database"}, "ground_state": {"method": "r²SCAN+rVV10", "program": "dft", "energy_above_hull_meV_per_atom": 205, "magnetic_order": "none"}, "notes_on_the_results": {"notes": ["Every transition is moved up by 0.83 eV, which makes the least direct gap 4.35 eV, as in HSE06. The band gap in HSE06 is 4.28 eV, and without phonons nothing is absorbed between the two.", "The transition across r²SCAN+rVV10's least direct gap, at the zone-boundary point k = (0.5, 0.5, 0), is weak: its Kane energy 2|p|²/m is 0.34 eV, as a mean over polarisations. The first transition at that point whose mean Kane energy is 1 eV or more lies 1.65 eV higher. But absorption is strong just above that gap, so the transition across the least direct gap doesn't describe the edge.", "The polarisations' onsets lie close together: their spread, from where one reaches 1 per μm to where all do, is 0.01 eV.", "Up to 11 eV, the mean ε₂, smoothed by 0.1 eV, has peaks of 1.1 at 4.4 eV and 3.0 at 6.1 eV.", "The remaining notes are on the crystal's structure and ground state.", "Its volume ends 6% smaller than in the measured structure from which it began. The calculation leaves out thermal and zero-point expansion."]}, "run_times": {"this_property": ["HSE06 single point with band energies (63 atoms, 12 k-points, bands at 6 k-points): 59 s on 16 vCPUs (Intel Xeon).", "r²SCAN+rVV10 single point with independent-particle optics (63 atoms, 32 k-points, 230 bands, k·p interpolation between the k-points): 45 s on 16 vCPUs (AMD EPYC).", "r²SCAN+rVV10 single point with independent-particle optics (63 atoms, 32 k-points, 1 k-point for the optics, 92 empty bands): 33 s on 16 vCPUs (AMD EPYC).", "Together these used 37 vCPU-minutes."]}}